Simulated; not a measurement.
{"formula": "ZrRh6Zn5", "space_group": "Cmmm", "property": "optical response and colour of a metal", "method": {"name": "r²SCAN", "program": "dft", "known_error": "In our tests on 21 metals, its reflectance near 633 nm missed the measured one by 4 percentage points in the median, but by 19 to 28 in copper, TiN and AuAl₂, and in an earlier test by 38 in VN."}, "notes": ["The spectrum is that of independent particles, without local fields or spin–orbit coupling. The free electrons' damping isn't calculated, but taken as 0.1 eV. The transitions between bands are smeared by 0.1 eV, and their lifetimes, which would smooth peaks and dips, are left out.", "A reflectance is a flat surface's at normal incidence, and the colour is that of its mirror reflection in daylight. They and ε are means over polarisations. The film is free-standing and has that mean ε, and the sunlight is AM1.5G. The sphere is far smaller than the wavelength, and a value for a range is a mean over photon energy.", "The lowest plasmon is taken as the first energy at which ε₁ rises through zero with an ε₂ under 2, or under 5 if that zero is sharp. The strongest peak of energy loss can lie far higher. Over 8 eV ε₁ often grazes zero, so the plasmon can be many eV wide, and another zero could have counted. Its energy hasn't been tested against measurement."], "structure": {"cell": {"a": 4.299, "b": 12.815, "c": 6.077}, "sites": [["Zr", "2a", 0, 0, 0], ["Rh", "4l", 0, 0.5, 0.2603], ["Rh", "8n", 0, 0.17, 0.2548], ["Zn", "2d", 0, 0, 0.5], ["Zn", "4i", 0, 0.3331, 0], ["Zn", "4j", 0, 0.3345, 0.5]], "relaxed_in": "r²SCAN", "starting_structure": "a calculated one from the Alexandria database"}, "values": {"unscreened_plasma_energy_of_free_electrons_eV": 4.67, "least_unscreened_plasma_energy_over_polarisations_eV": 4.23, "polarisation_of_plasmon_and_onset": "along a", "lowest_plasmon_eV": 13.75, "interband_onset_eV": null, "reflectance_percent": {"450 nm": 50, "550 nm": 51, "633 nm": 51, "650 nm": 52}, "permittivity_at_633_nm": {"ε1": 1.2, "ε2": 18}, "interband_ε2": {"0.5 eV": 76, "0.75 eV": 36, "1 eV": 25, "1.25 eV": 21, "1.5 eV": 21, "2 eV": 18, "3 eV": 15, "5 eV": 8.3}, "colour_CIELAB": {"L*": 76, "a*": 0, "b*": 1, "C*": 1}, "sunlight_absorbed_by_an_opaque_piece_percent": 42, "daylight_through_a_10_nm_film_percent": 25, "width_of_hyperbolic_range_eV": 0.0, "absorption_of_a_small_sphere_in_water_um2_per_um3": {"400 to 700 nm": 15, "700 to 1350 nm": 6.3}, "mean_interband_ε2_from_800_to_2500_nm": 31}, "ground_state": {"method": "r²SCAN", "program": "dft", "energy_above_hull_meV_per_atom": 0, "magnetic_order": "none"}, "notes_on_the_results": {"notes": ["The free electrons' plasma energy is 4.67 eV (5.3 along a, 4.4 along b and 4.2 along c). The plasmon is given for light polarised along a, where the crystal conducts best. That polarisation's ε₁ first rises through zero at 1.72 eV, but with an ε₂ of 19 that is too damped to count as a plasmon. The lowest zero that is sharp, or has little loss, is the plasmon at 13.75 eV.", "For light polarised along a, the ε₂ of the transitions between bands is already over 1 at 0.3 eV, the lowest energy that is looked at, so no onset is given. A clear window, in which it stays under 1 just above the plasmon, is looked for only where the plasmon lies under 5 eV.", "At 633 nm, depending on the polarisation, it reflects 51% along a, 53% along b and 48% along c, a contrast of 5 points.", "The absorption of a small sphere of it in water has no strong, clear peak between 0.5 and 5 eV, but rises to 59 μm² per μm³ by 5 eV. The sphere's plasmon needs ε₁ near −3.5 and a small ε₂.", "From 2.70 eV to 3.17 eV, ε₁ is negative for one polarisation and positive for another, and that is the widest of several such stretches. But to count as hyperbolic it has to be larger in size than ε₂ in both, and no such range is 0.05 eV wide. Within that stretch it comes nearest at 3.08 eV, where ε is 1.1 + 16i along a, −0.95 + 15i along b and −0.41 + 15i along c."]}, "run_times": {"this_property": ["r²SCAN single point with independent-particle optics (12 atoms, 360 k-points, 180-point k-mesh for the optics, 177 bands, k·p interpolation between the k-points): 2.2 min on 4 vCPUs (AMD EPYC)."]}}